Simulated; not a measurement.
{"formula": "Ba2Ge", "space_group": "Pnma", "property": "self-trapping of a carrier as a small polaron", "of": {"carrier": "electron"}, "method": {"name": "r²SCAN supercell at one k-point, searched from several distortions in PBEsol, with the carrier's self-interaction avoided by taking its energy from an orbital of the distorted, neutral cell and its forces from a run with a twentieth of it", "program": "VASP 6.6.1, with our DFT code for the permittivities", "known_error": "In 34 cases in oxides and halides, of which only three were free holes, it agreed with measurement on whether a carrier traps itself."}, "notes": ["A starting distortion around a single atom was calculated for Ba, and for no other element."], "caution": "The crystal's structure or ground state is in some doubt; see the notes after the results.", "values": {"trapping_energy_eV": 0.0}, "structure": {"cell": {"a": 8.485, "b": 5.443, "c": 10.143}, "sites": [["Ba", "4c", 0.0173, 0.25, 0.1716], ["Ba", "4c", 0.1466, 0.25, 0.5846], ["Ge", "4c", 0.2491, 0.25, 0.9017]], "relaxed_in": "r²SCAN", "starting_structure": "a measured one from the Crystallography Open Database"}, "ground_state": {"method": "r²SCAN", "program": "our DFT code", "energy_above_hull_meV_per_atom": 0, "magnetic_order": "none"}, "notes_on_the_results": {"notes": ["The supercell has 48 atoms, and its images lie 13.2 Å apart. In that cell, at one mean-value k-point, away from Γ, VASP relaxed three starting distortions with PBEsol, in which none bound the electron, and then the likeliest of them with r²SCAN. In r²SCAN, at that k-point, the undistorted cell's lowest empty orbital is 82% on Ba and 18% on Ge, counting only what lies within spheres about the atoms, which would miss much of it if it is s-like.", "No self-trapped electron was found. From the likeliest starting structure it spread too far to count as localised in both functionals, even when the forces that it exerts on the atoms were artificially increased. So the trapping energy is given as 0. A large polaron, wider than the cell, isn't ruled out.", "The remaining notes are on the crystal's structure and ground state.", "In r²SCAN, a gap as narrow as this crystal's is often half the real one, or less."]}, "run_times": {"this_property": ["Our DFT code, r²SCAN single point, 2 runs (12 atoms): 12 s (24 k-points) and 19 s (90 k-points) on 4 vCPUs (AMD EPYC).", "Our DFT code, r²SCAN DFPT permittivity and Born charges with their ground state (12 atoms, 24 k-points): 3.1 min on 16 vCPUs (AMD EPYC).", "Our DFT code, r²SCAN DFPT Γ-point phonons with their ground state (12 atoms, 24 k-points): 9.8 min on 16 vCPUs (AMD EPYC)."]}}